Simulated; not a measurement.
{"material": "amorphous SiO₂/largely crystalline HfO₂ with an oxide layer of 50% Mg and 50% Zr", "family": "dipole layers between amorphous silica and largely crystalline hafnia", "design": {"dopant": "Zr", "codopant": "Mg", "share": 50}, "added_cations_1e14_per_cm2": {"Mg": 3.63, "Zr": 3.63}, "method": "Learned potentials made this structure. NEP89 quenched the two films, and PET-MAD relaxed them, and then, with every mass set to 25 u, melted the middle of the stack at 5000 K, held it at 3200 K for 4.5 ps, cooled it to 1400 K in 9 ps and then to 100 K, and relaxed it. r²SCAN at 500 eV (PAW, Γ point, dipole correction) then relaxed it for up to 12 steps, towards 0.12 eV/Å. Atoms tagged 0 stayed where the potentials put them, and those tagged 2 moved as one body. The undoped stacks' and crystalline oxides' values were calculated beforehand in the DFT code, with the same PAW files. A threshold shift is the vacuum step of a blank, which is the same stack with a layer of HfO₂, less this stack's.", "check_against_measurements": "This method missed its check: for six elements, differences between mean shifts were 0.32 V off, where 0.25 was allowed and predicting no change gives 0.44. That supports a large change's direction, and not its size. The other quantities are unchecked. No measured shift was compared for Zr.", "limits": "There is no silicon channel, gate metal or fixed charge, and the layer was put at the interface by hand. The potentials have no explicit long-range electrostatics. PET-MAD's energies favour large dipoles more than r²SCAN's do, so it probably exaggerates differences between layers. The slab's free faces can set its gap. The melt's height is fixed by an assumed volume for each oxide, which the added thickness mostly repeats.", "note": "This is one small glass. Its step scatters from glass to glass by 0.6 to 1.2 V, depending on the layer, so only the mean of many is a prediction. A state's shares are as the DFT code divides it among the atoms, and another division would give other shares.", "zero_of_the_shifts": "The blank only adds HfO₂ to HfO₂, which should shift nothing, yet its vacuum step lies 0.26 ± 0.05 V from that of the stack with no layer, for an unknown cause. So the zero of these shifts is unsure by about that much, and those from the blank were mostly more negative than the measured ones. This layer's mean shift is negative from the blank and positive from the stack with no layer, so the calculation doesn't show which way it moves a threshold.", "threshold_shift_of_all_cells_V": {"mean": -0.186, "standard_error": 0.068, "cells": 127, "mean_from_the_stack_with_no_layer": 0.075}, "r2SCAN": {"vacuum_step_hafnia_less_silica_eV": -2.721, "slab_gap_eV": 3.387, "highest_filled_state_shares": {"O": 0.95, "Si": 0.04, "Hf": 0.0, "Zr": 0.0, "Mg": 0.01}, "lowest_empty_state_shares": {"O": 0.38, "Si": 0.0, "Hf": 0.45, "Zr": 0.16, "Mg": 0.0}, "threshold_shift_V": 1.129, "largest_force_left_eV_per_angstrom": 0.056, "dopants": {"Mg": {"effective_coordination_number": 3.86, "oxygen_bond_angstrom": 1.989, "share_of_its_oxygens_on_Si": 0.44, "share_of_its_oxygens_on_Hf": 0.56}, "Zr": {"effective_coordination_number": 5.24, "oxygen_bond_angstrom": 2.084, "share_of_its_oxygens_on_Si": 0.11, "share_of_its_oxygens_on_Hf": 0.83}}, "Si_O_Si_bridges": 43, "oxygens_on_one_Si": 10, "O_O_bonds": 0}, "structure_from_the_learned_potentials": {"cell_angstrom": [10.5, 10.5, 29.0], "elements": "O O O Si O Si O Si O O O Si Si O Si O Si O O Si O O O Si Si O O O Si Si O Si O Si O Si O Si O Si O O Si O Si O O O O Si O O O O O O O O O O Si O Si O Si O O O O O Si O O O O O Hf O Hf Hf Hf Hf O O O O Hf O O Hf O O Hf O O Hf O O Hf O O O Hf O O O O Hf O Hf Hf O O O Hf O Hf O Hf O Hf O O Hf O O O O O O O O O O Hf Hf O Hf O Hf O O Hf O O O O O O O Zr Mg O Zr Mg Mg O Mg O O O Zr O Zr", "tags": "00010110010111000001011011011100011010101001101101001010110000110101000111112111221121212222221222112111212122122211121211122221211211212212211211111111111111111111", "positions_angstrom": [[5.747, 2.725, 7.817], [1.735, 3.892, 5.849], [0.318, 4.396, 7.995], [6.354, 2.902, 9.328], [6.294, 5.914, 7.677], [4.761, 3.767, 11.877], [9.908, 8.617, 15.334], [0.259, 4.372, 6.368], [9.318, 0.576, 5.587], [6.594, 7.28, 17.502], [5.131, 6.697, 5.582], [9.498, 9.054, 11.134], [0.553, 5.042, 9.485], [1.348, 3.905, 10.354], [8.843, 1.992, 6.247], [10.344, 5.91, 5.964], [7.461, 5.685, 8.779], [9.013, 8.357, 6.227], [1.593, 8.544, 7.951], [6.715, 10.334, 10.597], [6.5, 4.325, 5.626], [5.722, 9.23, 9.855], [6.383, 10.378, 12.154], [5.953, 2.95, 6.228], [1.579, 8.018, 9.474], [5.026, 5.953, 15.637], [3.918, 0.04, 8.814], [9.755, 5.436, 10.353], [8.601, 6.173, 11.256], [4.286, 8.984, 9.163], [9.634, 3.344, 5.757], [9.035, 6.769, 6.429], [1.346, 0.962, 8.619], [1.768, 3.362, 11.809], [5.887, 2.871, 12.704], [6.416, 5.857, 6.048], [0.341, 8.736, 10.25], [2.049, 9.017, 6.468], [6.709, 1.378, 9.89], [10.226, 0.905, 8.65], [7.372, 6.447, 10.196], [4.352, 7.884, 7.92], [3.193, 3.701, 6.577], [1.444, 6.403, 9.42], [6.419, 6.06, 16.346], [0.735, 9.336, 5.611], [3.043, 8.422, 10.096], [5.296, 3.637, 10.328], [9.304, 1.963, 7.816], [7.253, 2.37, 13.332], [8.743, 6.346, 8.002], [9.842, 10.011, 7.923], [8.215, 5.264, 12.466], [4.4, 3.028, 5.664], [8.22, 9.674, 10.341], [3.531, 5.275, 7.058], [3.318, 2.913, 11.854], [0.68, 2.155, 12.333], [7.236, 1.981, 5.912], [2.794, 10.474, 6.576], [9.833, 9.723, 6.323], [7.792, 6.409, 5.474], [9.865, 1.298, 11.783], [8.516, 1.995, 12.372], [3.943, 6.858, 6.684], [9.882, 1.3, 10.179], [7.516, 4.09, 9.096], [2.2, 7.294, 15.181], [2.828, 7.73, 5.87], [3.059, 2.506, 7.699], [2.815, 0.906, 7.928], [1.294, 6.048, 17.664], [1.963, 3.416, 15.951], [0.344, 4.023, 18.744], [7.881, 3.394, 14.502], [10.18, 5.236, 15.145], [0.451, 5.554, 23.096], [6.959, 4.677, 17.054], [7.488, 7.227, 19.384], [0.372, 2.006, 19.372], [2.202, 8.218, 21.991], [7.45, 5.554, 23.096], [2.12, 7.883, 19.847], [8.927, 2.64, 19.879], [7.451, 6.807, 21.512], [5.984, 5.697, 19.452], [9.2, 8.218, 21.994], [2.139, 0.092, 15.222], [7.448, 4.083, 21.708], [5.697, 2.967, 21.998], [0.449, 9.333, 21.708], [9.199, 4.406, 23.523], [7.452, 0.302, 23.102], [7.448, 1.556, 21.52], [8.78, 0.08, 16.493], [0.45, 0.301, 23.102], [5.705, 9.655, 23.524], [2.2, 4.404, 23.526], [2.228, 4.082, 17.962], [0.846, 1.274, 17.512], [7.453, 9.335, 21.705], [5.657, 8.183, 19.861], [7.057, 4.068, 18.972], [3.419, 5.149, 18.988], [5.695, 1.599, 23.475], [4.003, 7.992, 17.663], [2.198, 6.847, 23.464], [10.422, 6.114, 19.205], [5.7, 6.849, 23.466], [3.949, 5.554, 23.094], [8.099, 1.879, 15.943], [3.947, 4.081, 21.706], [9.198, 9.653, 23.526], [9.202, 1.597, 23.475], [0.273, 10.498, 15.97], [9.444, 7.92, 19.932], [5.534, 9.353, 17.91], [2.198, 1.594, 23.477], [7.749, 0.829, 19.46], [5.698, 4.408, 23.52], [3.978, 1.482, 19.339], [5.684, 2.857, 19.879], [4.011, 0.053, 17.247], [2.198, 2.964, 22.001], [0.45, 6.806, 21.511], [3.95, 6.807, 21.511], [2.203, 9.652, 23.522], [9.427, 7.129, 17.593], [9.202, 6.847, 23.468], [5.702, 0.339, 19.33], [9.733, 0.207, 19.435], [0.45, 1.554, 21.519], [2.242, 2.817, 19.849], [7.487, 2.089, 17.86], [9.198, 2.966, 22.0], [4.039, 6.884, 19.379], [3.947, 1.555, 21.519], [5.703, 8.218, 21.992], [8.578, 5.406, 19.42], [3.952, 0.301, 23.102], [3.955, 9.334, 21.708], [10.036, 1.888, 15.178], [0.593, 3.576, 14.594], [0.45, 4.081, 21.709], [6.378, 9.453, 16.041], [7.616, 9.315, 18.499], [3.686, 2.633, 17.765], [9.933, 10.225, 12.235], [6.926, 1.167, 14.467], [9.102, 7.644, 11.816], [0.449, 6.952, 16.043], [8.333, 5.306, 14.291], [1.498, 4.372, 13.051], [8.15, 8.542, 16.48], [5.942, 9.903, 13.956], [4.248, 6.49, 13.953], [4.428, 8.622, 14.316], [2.811, 1.5, 16.465], [4.55, 5.188, 12.554], [1.119, 9.005, 17.231], [7.588, 6.726, 15.363], [0.894, 9.419, 19.187], [2.198, 0.281, 19.602], [3.234, 8.896, 15.824]]}, "structure_after_r2SCAN": {"cell_angstrom": [10.5, 10.5, 29.0], "elements": "O O O Si O Si O Si O O O Si Si O Si O Si O O Si O O O Si Si O O O Si Si O Si O Si O Si O Si O Si O O Si O Si O O O O Si O O O O O O O O O O Si O Si O Si O O O O O Si O O O O O Hf O Hf Hf Hf Hf O O O O Hf O O Hf O O Hf O O Hf O O Hf O O O Hf O O O O Hf O Hf Hf O O O Hf O Hf O Hf O Hf O O Hf O O O O O O O O O O Hf Hf O Hf O Hf O O Hf O O O O O O O Zr Mg O Zr Mg Mg O Mg O O O Zr O Zr", "tags": "00010110010111000001011011011100011010101001101101001010110000110101000111112111221121212222221222112111212122122211121211122221211211212212211211111111111111111111", "positions_angstrom": [[5.747, 2.725, 7.817], [1.735, 3.892, 5.849], [0.318, 4.396, 7.995], [6.409, 2.851, 9.296], [6.294, 5.914, 7.677], [4.732, 3.532, 11.824], [10.006, 8.206, 15.094], [0.259, 4.372, 6.368], [9.318, 0.576, 5.587], [6.677, 6.857, 17.29], [5.131, 6.697, 5.582], [9.531, 8.953, 11.137], [0.6, 5.04, 9.459], [1.365, 3.862, 10.305], [8.843, 1.992, 6.247], [10.344, 5.91, 5.964], [7.461, 5.685, 8.779], [9.013, 8.357, 6.227], [1.593, 8.544, 7.951], [6.764, 10.287, 10.516], [6.5, 4.325, 5.626], [5.768, 9.206, 9.77], [6.38, 10.336, 12.067], [5.953, 2.95, 6.228], [1.622, 7.985, 9.462], [5.036, 5.56, 15.494], [3.918, 0.04, 8.814], [9.817, 5.464, 10.319], [8.629, 6.111, 11.233], [4.3, 8.986, 9.142], [9.634, 3.344, 5.757], [9.035, 6.769, 6.429], [1.346, 0.962, 8.619], [1.8, 3.275, 11.723], [5.797, 2.615, 12.699], [6.416, 5.857, 6.048], [0.366, 8.64, 10.26], [2.049, 9.017, 6.468], [6.809, 1.32, 9.81], [10.226, 0.905, 8.65], [7.392, 6.44, 10.2], [4.352, 7.884, 7.92], [3.193, 3.701, 6.577], [1.536, 6.367, 9.394], [6.458, 5.648, 16.134], [0.735, 9.336, 5.611], [3.07, 8.424, 10.093], [5.319, 3.477, 10.312], [9.304, 1.963, 7.816], [7.165, 2.026, 13.236], [8.743, 6.346, 8.002], [9.842, 10.011, 7.923], [8.253, 5.088, 12.351], [4.4, 3.028, 5.664], [8.27, 9.605, 10.347], [3.531, 5.275, 7.058], [3.292, 2.671, 11.741], [0.644, 2.11, 12.323], [7.236, 1.981, 5.912], [2.794, 10.474, 6.576], [9.833, 9.723, 6.323], [7.792, 6.409, 5.474], [9.859, 1.18, 11.767], [8.456, 1.787, 12.274], [3.943, 6.858, 6.684], [9.906, 1.245, 10.182], [7.516, 4.09, 9.096], [2.323, 6.859, 14.956], [2.828, 7.73, 5.87], [3.059, 2.506, 7.699], [2.815, 0.906, 7.928], [1.38, 5.578, 17.395], [2.076, 2.993, 15.707], [0.463, 3.566, 18.54], [7.856, 3.033, 14.389], [10.225, 4.82, 14.999], [0.559, 5.027, 22.852], [7.008, 4.259, 16.83], [7.591, 6.769, 19.14], [0.494, 1.513, 19.125], [2.31, 7.691, 21.747], [7.558, 5.028, 22.852], [2.217, 7.39, 19.61], [9.054, 2.135, 19.649], [7.559, 6.28, 21.268], [6.062, 5.245, 19.214], [9.308, 7.691, 21.75], [2.209, -0.287, 14.973], [7.556, 3.556, 21.464], [5.805, 2.44, 21.754], [0.557, 8.806, 21.464], [9.307, 3.88, 23.279], [7.56, -0.225, 22.858], [7.556, 1.029, 21.276], [8.863, -0.328, 16.26], [0.558, -0.226, 22.858], [5.813, 9.128, 23.279], [2.308, 3.877, 23.281], [2.333, 3.626, 17.718], [0.939, 0.88, 17.255], [7.561, 8.808, 21.461], [5.762, 7.716, 19.632], [7.112, 3.621, 18.727], [3.519, 4.691, 18.741], [5.803, 1.072, 23.23], [4.084, 7.579, 17.456], [2.306, 6.32, 23.219], [10.507, 5.628, 18.911], [5.808, 6.322, 23.222], [4.057, 5.027, 22.85], [8.181, 1.495, 15.756], [4.055, 3.554, 21.462], [9.306, 9.126, 23.282], [9.31, 1.07, 23.23], [0.34, 10.122, 15.705], [9.55, 7.424, 19.698], [5.634, 8.901, 17.669], [2.305, 1.067, 23.232], [7.854, 0.359, 19.216], [5.805, 3.882, 23.276], [4.074, 1.01, 19.064], [5.773, 2.374, 19.645], [4.108, -0.366, 17.006], [2.306, 2.437, 21.757], [0.558, 6.279, 21.266], [4.058, 6.28, 21.266], [2.31, 9.125, 23.277], [9.538, 6.706, 17.346], [9.31, 6.32, 23.224], [5.805, -0.122, 19.082], [9.84, -0.282, 19.17], [0.558, 1.027, 21.275], [2.363, 2.328, 19.598], [7.565, 1.661, 17.657], [9.306, 2.439, 21.756], [4.138, 6.423, 19.131], [4.055, 1.028, 21.274], [5.811, 7.691, 21.748], [8.656, 4.933, 19.123], [4.06, -0.226, 22.857], [4.063, 8.807, 21.463], [10.102, 1.512, 14.96], [0.68, 3.21, 14.39], [0.558, 3.554, 21.464], [6.478, 9.021, 15.815], [7.716, 8.854, 18.26], [3.809, 2.192, 17.514], [9.994, 10.121, 12.242], [6.911, 0.812, 14.37], [9.104, 7.569, 11.855], [0.556, 6.542, 15.79], [8.397, 4.893, 14.151], [1.605, 4.254, 12.992], [8.244, 8.115, 16.232], [5.954, 9.572, 13.795], [4.125, 6.167, 13.89], [4.464, 8.294, 14.158], [2.95, 1.12, 16.156], [4.483, 4.946, 12.468], [1.219, 8.6, 16.97], [7.625, 6.321, 15.16], [0.972, 8.916, 18.948], [2.266, -0.204, 19.33], [3.27, 8.535, 15.651]]}, "run_times": ["melt and quench of 2 cells with the learned potential PET-MAD, 64 runs (164 atoms): 2,145 to 4,724 s each on 4 vCPUs (AMD EPYC, Intel Xeon).", "r²SCAN relaxation, 127 runs (164 atoms): 98 to 1,416 s each on 16 vCPUs (AMD EPYC, Intel Xeon).", "HSE06 single point, 4 runs (164 atoms): 370 to 740 s each on 16 vCPUs (AMD EPYC, Intel Xeon)."]}